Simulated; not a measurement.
{"layers_of": "F", "formula": "F", "series": "Only the coverage changes.", "face": "NbSi₂(10-12)", "about": "Part of a network of reactions for the thermal atomic layer deposition of NbSi2 on itself. The slab was cut from the crystal at rev-vdW-DF2's lattice (a = 4.810, c = 6.607 Å), and is 7.6 Å thick, with its lowest 52% of atoms held and Si outermost. In rev-vdW-DF2 it had the lowest surface energy, by only 1 to 3%, of 24 endings of 6 low-index faces that aren't polar, each in its smallest cell, at chemical potentials midway between those of the film's equilibria with its two neighbouring solids. In rev-vdW-DF2's tests of this slab with Cl, CO and an adatom, a finer k-mesh than the energies' moved an energy of adsorption by up to 0.006 eV (0.5%), a wider cell (where the site was the same) by 0.01 eV (1.0%), and more held layers by 0.03 eV (2.5%), where the percentages are of those energies' mean size.", "method": "Plane-wave PAW DFT in our DFT code. rev-vdW-DF2 made the structures and vibrations, from starts that learned potentials proposed, and r²SCAN+rVV10, optB88-vdW and RPBE are single points on those structures. optB88-vdW is close kin to rev-vdW-DF2, so their agreement shows little. RPBE has no dispersion, so it binds large fragments too weakly, to the slab and to each other. A star marks what is adsorbed. Energies are electronic, with no zero-point energy unless they say so. PET-MAD ran with D3 dispersion. The slab is Nb27Si60, with its lowest 45 atoms held, in a cell of 1.53 nm² by 22.5 Å, with a dipole correction. Its k-mesh is 2×2 shifted for structures and 3×3 shifted for energies, which are extrapolated from a Gaussian smearing of 0.2 eV. Each energy had a search for lower electronic states. rev-vdW-DF2's also tested for a magnet, and the other methods have spin only where it found one. Each layer is the lowest that was found with every copy whole and touching the slab, and with no atom of the slab over about 1.8 Å from its site. It has to repeat with the cell, so an order that doesn't fit is missed. Copies may not come within bonding distance, of about 1.25 single bonds, except by metal, Si or B atoms, or as bare P. Nothing here tests a layer against breaking up, or against a compound of the film.", "known_errors": ["Against 9 binding energies of H, O and small molecules on Ru, Rh and Ir, derived from measurements, the mean absolute error was 0.33 eV (29% of the mean size) in rev-vdW-DF2, 0.49 (43%) in r²SCAN+rVV10, 0.33 (29%) in optB88-vdW and 0.29 (25%) in RPBE. In rev-vdW-DF2, all of them were too strong. RPBE's error is mostly that of NH₃ and two alkanes, which it binds too weakly or not at all. In rev-vdW-DF2, 7 differences between them of over 0.2 eV (0.61 on average) were 25% off, and 100% had the right sign. So rev-vdW-DF2 missed our pass mark (0.2 eV and 25%, with differences under 50% off and 85% right in sign). Trends between faces are barely tested. No measured case had a halogen, a precursor or a large ligand, or was on Mo or a compound.", "Against the 7 densest layers seen in vacuum on Ru and Rh, the mean absolute error was 0.10 of a layer (17% of the mean size) in rev-vdW-DF2, 0.14 (23%) in r²SCAN+rVV10, 0.10 (17%) in optB88-vdW and 0.08 (14%) in RPBE. Ours end where one more molecule binds by under 30 kT, partly at assumed temperatures, and Cl's and Br's were 56% and 31% too dense in rev-vdW-DF2, though slow sticking may limit the measured ones. Against 2 measured falls of binding with coverage on Ru, the mean absolute error was 0.18 eV (41% of the mean size) in rev-vdW-DF2, 0.15 (34%) in r²SCAN+rVV10, 0.18 (40%) in optB88-vdW and 0.07 (16%) in RPBE. So rev-vdW-DF2 met our pass mark (20% in the layers, and 0.2 eV and 50% in the falls). No measured case was of a large ligand, or on Mo or a compound.", "For 42 random fragments and faces, a search twice as long from another seed differed by 0.010 eV a copy on average over 216 counts (4% of their mean change with coverage), and 0.24 at worst, where no atom of the slab had moved by over 0.8 Å. Where one had, it was 0.037 eV a copy on average over 69 counts (11% of their mean change with coverage), and 0.23 at worst.", "In 54 random cases with no spin in the narrower cells, VASP's r²SCAN+rVV10 gave the changes in a copy's mean energy with coverage within 0.011 eV of this program's on average (2.4% of their mean size), and 0.05 eV at worst."], "search": "At each count the learned potential PET-MAD began 64 to 96 relaxations, of ordered and random arrangements and of changes to the lowest. Another learned potential also ranked the lowest, with short anneals. DFT relaxed up to 5 of each count, and a lower one may exist.", "reaction": "½ F2(g) → F*", "how_to_read": "A further copy's energy is the mean for those added since the row before. Structures have z from the clean slab's highest atom. Only the last listed copy vibrates, with everything else still, and it needn't be a typical one.", "clean_face_in_rev-vdW-DF2": {"sides_Å": [[14.34, 0.0], [-4.66, 10.7]], "repeats_of_its_smallest_cell": 3, "work_function_eV": 4.98, "highest_atoms_Å": "Si 5.95 6.00 -2.35; Si 2.73 2.43 -2.35; Si 9.18 9.56 -2.35; Si 8.94 4.89 -1.90; Si 5.71 1.33 -1.90; Si -2.18 8.46 -1.90; Si 10.46 1.90 -1.39; Si 2.58 9.04 -1.39; Si -0.65 5.47 -1.39; Nb 6.76 8.52 -1.57; Nb 3.54 4.95 -1.57; Nb 0.31 1.38 -1.57; Nb 6.58 3.77 -1.20; Nb 3.36 0.20 -1.20; Nb 9.81 7.34 -1.20; Nb 7.97 0.89 -0.74; Nb 0.08 8.02 -0.74; Nb 11.19 4.45 -0.74; Si 12.27 0.23 -0.66; Si 4.38 7.36 -0.66; Si 1.15 3.80 -0.66; Si 7.43 6.20 -0.40; Si 4.20 2.64 -0.40; Si -3.68 9.77 -0.40; Si 4.93 9.74 -0.03; Si 1.70 6.17 -0.03; Si 12.81 2.60 -0.03; Si 8.92 3.30 0.00; Si 1.03 10.43 0.00; Si -2.19 6.86 0.00"}, "layers": [{"copies": 1, "per_nm²": 0.7, "each_further_copy_eV": {"rev-vdW-DF2": -3.98, "r²SCAN+rVV10": -4.22, "optB88-vdW": -4.02, "RPBE": -3.65, "range": "0.57 eV, 14% of their mean size (0.24 eV without RPBE)", "signs": "agree"}, "in_rev-vdW-DF2": {"copies_by_their_bonds": {"F to 1 Nb and 1 Si": 1}, "bonds_to_the_slab_Å": {"F–Nb": "2.36", "F–Si": "1.71"}, "mean_bader_charge_e": -0.86, "work_function_eV": 4.95, "largest_move_of_a_slab_atom_Å": 0.18, "the_last_copy's_wavenumbers_cm-1": "163 204 485", "structure_Å": "F 6.55 0.39 1.09"}}, {"copies": 3, "per_nm²": 2.0, "each_further_copy_eV": {"rev-vdW-DF2": -3.99, "r²SCAN+rVV10": -4.25, "optB88-vdW": -4.03, "RPBE": -3.68, "range": "0.57 eV, 14% of their mean size (0.26 eV without RPBE)", "signs": "agree"}, "mean_of_all_copies_eV": {"rev-vdW-DF2": -3.99, "r²SCAN+rVV10": -4.24, "optB88-vdW": -4.03, "RPBE": -3.67}, "in_rev-vdW-DF2": {"copies_by_their_bonds": {"F to 1 Nb and 1 Si": 3}, "bonds_to_the_slab_Å": {"F–Nb": "2.38", "F–Si": "1.71"}, "to_the_nearest_other_copy_Å": "4.81", "mean_bader_charge_e": -0.86, "work_function_eV": 4.92, "largest_move_of_a_slab_atom_Å": 0.19, "the_last_copy's_wavenumbers_cm-1": "164 193 491", "structure_Å": "F 6.53 0.37 1.11; F -1.36 7.50 1.11; F 9.75 3.94 1.11"}}, {"copies": 9, "per_nm²": 5.9, "mean_of_all_copies_eV": {"rev-vdW-DF2": -3.97, "r²SCAN+rVV10": -4.22, "optB88-vdW": -4.04, "RPBE": -3.67}, "in_rev-vdW-DF2": {"copies_by_their_bonds": {"F to 1 Nb and 1 Si": 6, "F to 1 Si": 3}, "bonds_to_the_slab_Å": {"F–Nb": "2.30 to 2.37", "F–Si": "1.60 to 1.71"}, "to_the_nearest_other_copy_Å": "2.47 to 2.72", "mean_bader_charge_e": -0.85, "work_function_eV": 5.37, "largest_move_of_a_slab_atom_Å": 0.96, "the_last_copy_is_bonded": "F to 1 Nb and 1 Si", "the_last_copy's_wavenumbers_cm-1": "171 201 499", "structure_Å": "F 2.72 5.23 1.97; F 5.95 8.79 1.97; F -0.50 1.66 1.97; F 1.25 6.87 0.88; F 4.48 10.44 0.88; F 12.36 3.31 0.88; F 9.73 3.97 1.08; F -1.38 7.53 1.08; F 6.51 0.40 1.08"}}, {"copies": 12, "per_nm²": 7.8, "mean_of_all_copies_eV": {"rev-vdW-DF2": -3.99, "r²SCAN+rVV10": -4.25, "optB88-vdW": -4.06, "RPBE": -3.7}, "in_rev-vdW-DF2": {"copies_by_their_bonds": {"F to 1 Nb and 1 Si": 6, "F to 1 Si": 6}, "bonds_to_the_slab_Å": {"F–Nb": "2.32 to 2.37", "F–Si": "1.60 to 1.70"}, "to_the_nearest_other_copy_Å": "2.48 to 3.22", "mean_bader_charge_e": -0.85, "work_function_eV": 5.63, "largest_move_of_a_slab_atom_Å": 1.05, "the_last_copy_is_bonded": "F to 1 Nb and 1 Si", "the_last_copy's_wavenumbers_cm-1": "172 196 506", "structure_Å": "F 12.40 3.24 0.85; F 4.51 10.38 0.85; F -0.50 1.59 2.01; F -1.38 7.51 1.07; F 10.27 9.27 1.00; F 5.96 8.73 2.01; F 1.28 6.81 0.85; F 2.73 5.16 2.01; F 7.04 5.70 1.00; F 9.73 3.94 1.07; F 3.81 2.13 1.00; F 6.51 0.38 1.07"}}, {"copies": 15, "per_nm²": 9.8, "mean_of_all_copies_eV": {"rev-vdW-DF2": -3.95, "r²SCAN+rVV10": -4.2, "optB88-vdW": -4.03, "RPBE": -3.65}, "in_rev-vdW-DF2": {"copies_by_their_bonds": {"F to 1 Nb and 1 Si": 10, "F to 1 Si": 5}, "bonds_to_the_slab_Å": {"F–Nb": "2.33 to 2.61", "F–Si": "1.60 to 1.72"}, "to_the_nearest_other_copy_Å": "2.47 to 3.23", "mean_bader_charge_e": -0.85, "work_function_eV": 5.68, "largest_move_of_a_slab_atom_Å": 1.34, "the_last_copy_is_bonded": "F to 1 Nb and 1 Si", "the_last_copy's_wavenumbers_cm-1": "178 260 482", "structure_Å": "F -0.51 1.57 2.04; F 12.47 3.27 0.85; F 6.39 9.16 2.02; F 9.73 8.88 0.70; F 4.64 10.47 0.85; F 9.77 3.92 1.08; F 0.83 4.17 0.88; F 3.48 1.76 0.66; F 6.58 0.33 1.08; F -1.28 7.43 1.07; F 3.36 5.83 2.02; F 7.11 6.00 1.17; F 5.45 3.23 1.04; F 1.48 6.93 0.83; F 2.24 -0.64 0.81"}}, {"copies": 18, "per_nm²": 11.7, "mean_of_all_copies_eV": {"rev-vdW-DF2": -3.93, "r²SCAN+rVV10": -4.18, "optB88-vdW": -4.01, "RPBE": -3.6}, "in_rev-vdW-DF2": {"copies_by_their_bonds": {"F to 1 Nb and 1 Si": 11, "F to 1 Si": 6, "F to 2 Nb and 1 Si": 1}, "bonds_to_the_slab_Å": {"F–Nb": "2.26 to 2.44", "F–Si": "1.60 to 1.86"}, "to_the_nearest_other_copy_Å": "2.42 to 2.77", "mean_bader_charge_e": -0.84, "work_function_eV": 5.76, "largest_move_of_a_slab_atom_Å": 1.28, "the_last_copy_is_bonded": "F to 1 Nb and 1 Si", "the_last_copy's_wavenumbers_cm-1": "163 245 534", "structure_Å": "F 0.61 4.27 0.80; F 12.42 3.23 0.86; F 3.18 2.53 1.71; F -2.37 10.11 0.86; F 3.39 5.84 1.95; F 9.81 8.92 0.68; F 1.38 6.85 0.86; F 4.70 3.60 0.04; F 6.56 9.81 2.08; F 9.74 3.90 1.06; F -1.31 7.40 1.09; F 4.58 10.55 0.85; F 6.56 0.76 1.07; F 8.75 6.53 0.80; F 6.63 5.25 0.49; F 6.62 7.16 1.99; F 13.80 1.57 2.07; F 0.78 9.26 1.21"}}, {"copies": 21, "per_nm²": 13.7, "mean_of_all_copies_eV": {"rev-vdW-DF2": -3.91, "r²SCAN+rVV10": -4.15, "optB88-vdW": -4.0, "RPBE": -3.58}, "in_rev-vdW-DF2": {"copies_by_their_bonds": {"F to 1 Nb and 1 Si": 10, "F to 1 Si": 10, "F to 2 Nb": 1}, "bonds_to_the_slab_Å": {"F–Nb": "2.10 to 2.44", "F–Si": "1.59 to 1.71"}, "to_the_nearest_other_copy_Å": "2.40 to 3.28", "mean_bader_charge_e": -0.84, "work_function_eV": 6.45, "largest_move_of_a_slab_atom_Å": 1.61, "the_last_copy_is_bonded": "F to 1 Si", "the_last_copy's_wavenumbers_cm-1": "100 223 638", "structure_Å": "F -1.14 7.46 0.96; F 6.57 0.63 0.99; F 4.60 10.77 0.82; F 0.18 2.98 1.99; F 4.80 3.89 -0.09; F 2.95 2.74 1.62; F -2.32 9.88 0.71; F 12.43 3.57 0.82; F 6.85 7.12 2.10; F 6.80 5.25 0.53; F 6.55 9.81 2.05; F 9.81 8.87 0.61; F 8.88 6.54 0.79; F 9.71 3.90 1.02; F 12.58 1.37 1.81; F 2.28 6.03 1.67; F 4.48 8.46 1.57; F 0.84 9.09 1.19; F 4.50 0.36 2.37; F 0.55 0.07 2.16; F -2.97 6.28 1.97"}}, {"copies": 25, "per_nm²": 16.3, "mean_of_all_copies_eV": {"rev-vdW-DF2": -3.87, "r²SCAN+rVV10": -4.12, "optB88-vdW": -3.97, "RPBE": -3.52}, "in_rev-vdW-DF2": {"copies_by_their_bonds": {"F to 1 Si": 13, "F to 1 Nb and 1 Si": 10, "F to 2 Nb and 1 Si": 2}, "bonds_to_the_slab_Å": {"F–Nb": "2.20 to 2.44", "F–Si": "1.59 to 1.80"}, "to_the_nearest_other_copy_Å": "2.34 to 2.87", "copies_under_a_slab_atom": 3, "mean_bader_charge_e": -0.84, "work_function_eV": 6.32, "largest_move_of_a_slab_atom_Å": 1.62, "the_last_copy_is_bonded": "F to 1 Nb and 1 Si", "the_last_copy's_wavenumbers_cm-1": "189 284 456", "structure_Å": "F 0.21 0.30 1.97; F 0.70 6.24 2.30; F 2.72 2.73 1.52; F 11.97 5.18 1.28; F -2.39 10.10 0.86; F 9.80 8.94 0.52; F 3.06 5.46 2.03; F 9.71 3.87 0.97; F 5.73 10.25 1.80; F -1.40 7.48 0.95; F 4.54 3.80 0.01; F 8.75 1.67 1.29; F 5.17 2.30 1.71; F -0.21 10.58 2.51; F 10.87 7.20 2.31; F 5.46 8.40 0.12; F 7.62 3.46 2.47; F 8.23 5.86 1.75; F 6.58 0.27 1.12; F 0.81 8.75 1.27; F 7.76 7.30 -0.04; F 5.78 6.21 1.34; F 3.66 8.79 1.79; F 12.56 2.33 1.56; F 0.64 2.99 0.07"}}, {"copies": 27, "per_nm²": 17.6, "mean_of_all_copies_eV": {"rev-vdW-DF2": -3.86, "r²SCAN+rVV10": -4.11, "optB88-vdW": -3.96, "RPBE": -3.51}, "in_rev-vdW-DF2": {"copies_by_their_bonds": {"F to 1 Si": 14, "F to 1 Nb and 1 Si": 11, "F to 2 Nb and 1 Si": 2}, "bonds_to_the_slab_Å": {"F–Nb": "2.22 to 2.45", "F–Si": "1.59 to 1.80"}, "to_the_nearest_other_copy_Å": "2.35 to 2.54", "copies_under_a_slab_atom": 5, "mean_bader_charge_e": -0.84, "work_function_eV": 6.42, "largest_move_of_a_slab_atom_Å": 1.53, "the_last_copy_is_bonded": "F to 1 Nb and 1 Si", "the_last_copy's_wavenumbers_cm-1": "205 312 554", "structure_Å": "F 0.43 8.74 1.36; F 11.59 5.75 2.70; F -0.30 4.76 1.76; F -2.47 9.92 0.80; F 2.17 5.84 2.19; F 9.50 9.20 0.47; F 4.42 -0.04 2.59; F 2.95 8.15 1.65; F 0.31 2.93 0.27; F 12.99 2.56 2.26; F 9.82 3.50 1.05; F 6.56 0.09 1.11; F 8.25 5.61 1.67; F 3.71 6.33 0.19; F 0.36 0.46 1.96; F 7.76 7.39 0.07; F 2.62 2.93 1.42; F 4.54 3.77 -0.01; F 8.53 2.13 2.74; F 6.87 9.96 0.25; F 5.91 6.49 1.55; F 4.99 2.24 1.73; F 10.86 1.04 1.75; F 5.27 9.47 2.21; F 7.23 3.32 1.01; F -1.37 7.09 1.03; F 10.47 7.11 0.95"}}, {"copies": 30, "per_nm²": 19.6, "mean_of_all_copies_eV": {"rev-vdW-DF2": -3.78, "r²SCAN+rVV10": -4.05, "optB88-vdW": -3.88, "RPBE": -3.41}, "in_rev-vdW-DF2": {"copies_by_their_bonds": {"F to 1 Si": 15, "F to 1 Nb and 1 Si": 12, "F to 2 Nb and 1 Si": 3}, "bonds_to_the_slab_Å": {"F–Nb": "2.23 to 2.42", "F–Si": "1.59 to 1.81"}, "to_the_nearest_other_copy_Å": "2.33 to 2.50", "copies_under_a_slab_atom": 6, "mean_bader_charge_e": -0.84, "work_function_eV": 6.35, "largest_move_of_a_slab_atom_Å": 1.51, "the_last_copy_is_bonded": "F to 1 Nb and 1 Si", "the_last_copy's_wavenumbers_cm-1": "247 312 533", "structure_Å": "F 6.20 11.88 1.62; F -0.25 4.74 1.62; F 2.98 8.31 1.62; F 5.33 7.99 0.14; F 8.56 11.56 0.14; F 2.11 4.42 0.14; F 1.96 6.15 2.32; F 5.18 9.72 2.32; F 13.07 2.58 2.32; F -3.53 7.21 2.53; F 4.36 0.08 2.53; F 7.59 3.65 2.53; F 0.33 2.75 0.29; F 3.56 6.31 0.29; F 6.79 9.88 0.29; F -1.46 7.01 1.02; F 1.77 10.58 1.02; F 9.65 3.44 1.02; F 6.16 6.14 1.61; F 9.39 9.71 1.61; F 2.93 2.57 1.60; F 1.38 0.23 -0.02; F 4.61 3.79 -0.02; F 7.83 7.36 -0.02; F 8.64 5.78 1.50; F -2.48 9.35 1.50; F 5.41 2.22 1.50; F 11.38 5.09 1.51; F 0.27 8.66 1.51; F 8.15 1.53 1.51"}}], "denser_layers": "With 31 copies PET-MAD's relaxations left no such layer: one of the slab's atoms left its site (32 starts). DFT didn't try that count. So the last row is where the search ended, and a real layer may saturate before or after it.", "whether_the_methods_agree_on_further_copies": {"margin_eV": 0.05, "on_each_member's_sign": {"agree": 2, "disagree": 0}, "on_each_pair's_order": {"agree": 0, "disagree": 0, "too_close_to_tell": 1}}, "doubts": ["Some of these results are doubtful; see the notes after them."], "notes_on_the_results": {"doubts": ["With 9, 12, 15, 18, 21, 25, 27, 30 in the cell, atoms of the slab move by up to 1.6 Å, which the listed structures don't show. So those energies include a lifting of atoms or a rebuilding of the face, which wasn't searched for itself. They can lie several eV a cell above the lowest, so no further copy's energy is listed between such a row and the next."]}, "run_times": ["a search for a fragment's layers with the learned potential PET-MAD (123 atoms): 4,929 s on 16 vCPUs (AMD EPYC).", "anneals by molecular dynamics, and relaxations with a learned potential, and not DFT, 10 runs (88 to 117 atoms): 82 to 161 s each on one shared H100.", "relaxations with a learned potential, and not DFT, 10 runs (88 to 117 atoms): 1 to 5 s each on one shared H100.", "rev-vdW-DF2 relaxation of a slab in our DFT code, 41 runs (87 to 117 atoms): 33 to 159 s each on 16 vCPUs (AMD EPYC, Intel Xeon).", "rev-vdW-DF2 single point on a slab in our DFT code, with a search for lower electronic states, 12 runs (87 to 117 atoms): 16 to 277 s each on 16 vCPUs (AMD EPYC).", "r²SCAN+rVV10 single point on a slab in our DFT code, with a search for lower electronic states, 11 runs (87 to 117 atoms): 98 to 179 s each on 16 vCPUs (AMD EPYC).", "optB88-vdW single point on a slab in our DFT code, with a search for lower electronic states, 11 runs (87 to 117 atoms): 34 to 44 s each on 16 vCPUs (AMD EPYC).", "RPBE single point on a slab in our DFT code, with a search for lower electronic states, 11 runs (87 to 117 atoms): 24 to 45 s each on 16 vCPUs (AMD EPYC).", "rev-vdW-DF2 force constants of an adsorbate by finite differences in our DFT code, 10 runs (88 to 117 atoms): 58 to 98 s each on 16 vCPUs (AMD EPYC)."]}